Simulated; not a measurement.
{"formula": "CsLuS2", "space_group": "R-3m", "property": "phonon spectrum", "method": {"name": "harmonic phonons by finite displacements in r²SCAN+rVV10", "program": "The DFT code for the forces and phonopy 4.13 for the interpolation, with our own scripts for the force constants and sums", "known_error": "In our tests of r²SCAN on insulators without moments, the highest optical frequency at Γ, without any longitudinal shift, was typically 1.3% from the measured one (91 crystals) and the entropy at 298 K 1.2% (62), with nine in ten within about 6 and 4%, but one soft polar mode was 30% too low."}, "notes": ["The force constants are from frozen waves at 8 distinct wavevectors, on a superlattice that is at least 15 Å across.", "The LO–TO splitting is from Born charges and ε∞ found by perturbation theory with r²SCAN.", "The optical frequencies at Γ are without the shift of the longitudinal modes.", "The sums over the modes are given whether or not the crystal survives to each temperature, and leave out anharmonicity and thermal expansion.", "An instability between the calculated wavevectors could be missed, as could a weak one to a uniform strain.", "The Debye temperature is that of a Debye spectrum with the same mean frequency, and can lie far from the usual one, which rests on the sound waves.", "The dispersion's lines are in the reciprocal axes of the conventional cell, and run from Γ up to the wave that doubles the primitive cell. A point with * is interpolated, which is least sure for the lowest branches, and can make a real mode imaginary. At ζ = 0 the longitudinal modes have their shift for that direction.", "Wavevectors q are in the reciprocal axes of the conventional cell.", "The remaining notes are on the crystal's structure and ground state.", "The gap in r²SCAN+rVV10 is typically 20 to 30% too narrow, by our tests."], "structure": {"cell": {"a": 3.97, "c": 23.994}, "sites": [["Cs", "3a", 0, 0, 0], ["Lu", "3b", 0, 0, 0.5], ["S", "6c", 0, 0, 0.2267]], "relaxed_in": "r²SCAN+rVV10", "starting_structure": "a calculated one from the Materials Project"}, "values": {"has_imaginary_modes": false, "highest_frequency_cm-1": 297, "optical_frequencies_at_gamma_cm-1": [59, 59, 108, 178, 178, 219, 219, 241, 289], "highest_longitudinal_frequency_at_gamma_cm-1": 297, "frequencies_at_zone_boundary_cm-1": {"q = (0, 0, 3/2)": [38, 38, 47, 47, 75, 94, 179, 179, 218, 218, 293, 294], "q = (0, 1/2, 1)": [55, 64, 74, 79, 88, 137, 208, 212, 219, 227, 252, 284], "q = (1/2, 0, 1/2)": [56, 70, 79, 81, 83, 133, 209, 211, 222, 229, 254, 281]}, "dispersion_cm-1": {"(ζ, 0, 0)": {"ζ = 0": [0, 0, 0, 59, 59, 108, 178, 219, 219, 241, 284, 289], "ζ = 3/8*": [54, 67, 75, 77, 88, 124, 202, 214, 215, 240, 255, 283], "ζ = 3/4": [44, 47, 68, 68, 91, 107, 192, 208, 218, 245, 260, 284], "ζ = 9/8*": [41, 45, 51, 62, 66, 98, 183, 214, 218, 219, 282, 290], "ζ = 3/2": [55, 64, 74, 79, 88, 137, 208, 212, 219, 227, 252, 284]}, "(ζ, ζ, 0)": {"ζ = 0": [0, 0, 0, 59, 59, 108, 178, 219, 219, 241, 284, 289], "ζ = 1/6*": [46, 61, 71, 73, 96, 104, 199, 208, 222, 248, 257, 283], "ζ = 1/4": [60, 68, 75, 82, 99, 124, 209, 213, 227, 243, 250, 276], "ζ = 1/3*": [68, 71, 71, 83, 117, 117, 215, 217, 219, 249, 251, 272], "ζ = 1/2": [55, 64, 74, 79, 88, 137, 208, 212, 219, 227, 252, 284]}, "(0, 0, ζ)": {"ζ = 0": [0, 0, 0, 59, 59, 124, 178, 178, 219, 219, 289, 297], "ζ = 3/8*": [12, 12, 22, 58, 58, 121, 178, 178, 219, 219, 290, 297], "ζ = 3/4*": [23, 23, 44, 55, 55, 114, 178, 178, 219, 219, 291, 296], "ζ = 9/8*": [33, 33, 51, 51, 63, 103, 179, 179, 219, 219, 292, 295], "ζ = 3/2": [38, 38, 47, 47, 75, 94, 179, 179, 218, 218, 293, 294]}}, "density_of_states": {"bin_width_cm-1": 20, "percent_of_modes": [0, 1, 10, 20, 11, 4, 4, 0, 0, 3, 19, 7, 10, 5, 6]}, "mean_frequency_cm-1": 156, "mean_frequency_by_element_cm-1": {"Cs": 68, "Lu": 103, "S": 227}, "debye_temperature_of_the_mean_frequency_K": 300, "widest_gap_cm-1": 41, "branch_groups": [{"branches": 6, "range_cm-1": [0, 137], "kinetic_energy_percent": {"Cs": 50, "Lu": 45}}, {"branches": 6, "range_cm-1": [178, 297], "kinetic_energy_percent": {"S": 94}}], "zero_point_energy_meV_per_atom": 29.1, "vibrational_free_energy_meV_per_atom": {"50 K": 28, "100 K": 23, "200 K": 0, "298 K": -33, "600 K": -178, "1000 K": -430}, "vibrational_entropy_J_per_K_mol_atoms": {"50 K": 5.6, "100 K": 14.4, "200 K": 28.0, "298 K": 37.1, "600 K": 54.0, "1000 K": 66.6}, "isochoric_heat_capacity_J_per_K_mol_atoms": {"50 K": 9.1, "100 K": 16.4, "200 K": 22.0, "298 K": 23.5, "600 K": 24.6, "1000 K": 24.8}, "isochoric_specific_heat_at_298_K_J_per_g_K": 0.253, "mean_on_site_force_constant_N_per_m": {"Cs": 40, "Lu": 134, "S": 101}, "rms_displacement_along_one_axis_at_298_K_Å": {"Cs": 0.12, "Lu": 0.084, "S": 0.089}, "rms_displacement_along_one_axis_at_0_K_Å": {"Cs": 0.045, "Lu": 0.034, "S": 0.051}, "rms_displacement_by_axis_at_298_K_Å": {"Cs": {"c": 0.112, "perpendicular to c": 0.124}, "Lu": {"c": 0.088, "perpendicular to c": 0.082}, "S": {"c": 0.089, "perpendicular to c": 0.089}}}, "ground_state": {"method": "r²SCAN+rVV10", "program": "dft", "energy_above_hull_meV_per_atom": 0, "magnetic_order": "none"}, "notes_on_the_results": {"notes": ["The zone's boundary is listed only where a wave doubles the cell. The softest mode there has 80% of its kinetic energy on Lu and 20% on S, and moves the atoms mostly perpendicular to c. Lu moves furthest."]}, "run_times": {"this_property": ["r²SCAN+rVV10 single point, 7 runs (4 atoms, 256 k-points): 11 to 21 s each on 4 vCPUs (AMD EPYC), summing to 2.2 min.", "r²SCAN+rVV10 single point, 27 runs: from 8 s (8 atoms, 128 k-points) to 27 s (16 atoms, 64 k-points) on 16 vCPUs, summing to 7.6 min.", "r²SCAN DFPT permittivity and Born charges with their ground state (4 atoms, 100 k-points, further k-points of its own for the field's response): 18 s on 4 vCPUs (AMD EPYC).", "phonopy, phonon spectrum and thermal properties from given force constants (4 atoms): 2 s on 4 vCPUs (Intel Xeon).", "phonopy, phonon density of states from given force constants (4 atoms): 1 s on 4 vCPUs (Intel Xeon).", "phonopy, phonon dispersion from given force constants (4 atoms): 1 s on 4 vCPUs (Intel Xeon).", "Together these used 2.2 vCPU-hours."]}}